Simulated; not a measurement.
{"formula": "LiGaSiF6", "space_group": "P312", "property": "electric field gradients and quadrupole couplings", "method": {"name": "r²SCAN", "program": "dft", "known_error": "In our tests on 74 crystals, 83 quadrupole couplings of various elements lay typically 10% from the measured ones, and within 25% four times in five, though small ones can be far off."}, "notes": ["The gradients are for atoms at rest. Vzz is the tensor's principal value of largest size. A coupling is the size of eQVzz/h, for the isotope's tabulated quadrupole moment Q (Stone, IAEA, INDC(NDS)-0833, 2021).", "The remaining notes are on the crystal's structure and ground state.", "The gap of a halide in r²SCAN is typically 25 to 35% too narrow, by our tests."], "structure": {"cell": {"a": 4.981, "c": 5.63}, "sites": [["Li", "1a", 0, 0, 0], ["Ga", "1d", "1/3", "2/3", 0.5], ["Si", "1e", "2/3", "1/3", 0], ["F", "6l", 0.3797, 0.0621, 0.8273]], "relaxed_in": "r²SCAN", "starting_structure": "a calculated one from the Alexandria database"}, "values": {"sites": {"Li": {"Vzz_1e21_V_per_m2": 0.029, "asymmetry": 0.0, "isotope": "7Li", "quadrupole_coupling_size_MHz": 0.028, "highest_NQR_line_MHz": 0.014}, "Ga": {"Vzz_1e21_V_per_m2": -1.46, "asymmetry": 0.0, "Vzz_axis": "along c", "isotope": "69Ga", "quadrupole_coupling_size_MHz": 6.04, "highest_NQR_line_MHz": 3.02}, "Si": {"Vzz_1e21_V_per_m2": 0.121, "asymmetry": 0.0}, "F": {"Vzz_1e21_V_per_m2": 11.5, "asymmetry": 0.21}}}, "ground_state": {"method": "r²SCAN", "program": "dft", "energy_above_hull_meV_per_atom": 73, "magnetic_order": "none"}, "notes_on_the_results": {"notes": ["By Löwdin's projections, Ga's p orbital along the axis of Vzz holds 0.19 electrons, and the two across it 0.13 each on average. These counts move charge from anions to cations, so they compare only between sites with like neighbours, and to about 0.03 electron. In our tests an imbalance of under 0.2 electron followed the gradient poorly."]}, "run_times": {"this_property": ["r²SCAN single point with electric field gradients (9 atoms, 448 k-points): 9 s on 4 vCPUs (Intel Xeon).", "r²SCAN single point (9 atoms, 448 k-points): 8 s on 4 vCPUs (AMD EPYC).", "Together these used 68 vCPU-seconds."]}}